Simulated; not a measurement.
{"formula": "Sr6Si2NF", "space_group": "Fm-3m", "property": "refractive index and optical absorption", "method": {"name": "r²SCAN+rVV10 by independent particles, moved to HSE06's gap, without excitons, local fields, phonons or spin–orbit coupling", "program": "dft", "known_error": "In our tests on 54 crystals with direct gaps over 1.2 eV, it missed the refractive index measured below the gap by 3% on average, while Abbe numbers were about a quarter too high, and absorption near the edge was often only half the measured."}, "caution": "Some of these results are doubtful; see the notes after them.", "values": {"refractive_index_at_long_wavelengths": 3.91, "electronic_permittivity": 15.3, "refractive_index_at_589_nm": 3.26, "abbe_number": null, "onset_of_direct_absorption_at_1_per_μm_eV": 0.39, "onset_above_band_gap_eV": 0.0, "onset_of_direct_absorption_at_10_per_μm_eV": 1.09, "direct_absorption_at_589_nm_per_μm": 28, "efficiency_of_an_ideal_solar_cell_0.5_μm_thick_by_direct_absorption_percent": 8.9}, "structure": {"cell": {"a": 10.157}, "sites": [["Sr", "24e", 0.2434, 0, 0], ["Si", "8c", 0.25, 0.25, 0.25], ["N", "4a", 0, 0, 0], ["F", "4b", 0.5, 0.5, 0.5]], "relaxed_in": "r²SCAN+rVV10", "starting_structure": "a calculated one from the Alexandria database"}, "ground_state": {"method": "r²SCAN+rVV10", "program": "dft", "energy_above_hull_meV_per_atom": 20, "magnetic_order": "none"}, "notes_on_the_results": {"notes": ["Every transition is moved up by 0.20 eV, which makes the least direct gap 0.38 eV, as in HSE06. That is also its band gap.", "The transition across r²SCAN+rVV10's least direct gap, at Γ, is allowed: its Kane energy 2|p|²/m is 3.50 eV, as a mean over polarisations. Several states lie at each end, and the Kane energy is summed over those at one end.", "Up to 7 eV, the mean ε₂, smoothed, has peaks of 12 at 3.5 eV, 8.0 at 4.6 eV and 3.8 at 6.1 eV.", "Light of 589 nm lies above the direct gap, so the index there is the real part of a complex one, which we haven't tested and which can change fast with the wavelength. The index doesn't rise from 656 nm to 486, where it is 3.33 and 3.30, so it has no Abbe number.", "Sunlight (AM1.5G) offers 67.1 mA/cm² above the band gap of 0.38 eV, of which a film 500 nm thick on a mirror, with no reflection at its front, absorbs 67.0. With only the radiative loss of a perfect absorber with that gap, a film's efficiency would be 8.9%. That is as uncertain as the absorption near the edge.", "The shift exceeds the gap that it corrects, so the strength of the absorption near the edge is uncertain.", "The onsets share the error of HSE06's gap. In our tests on 27 semiconductors to which it gave under 1 eV, HSE06 missed the measured gap by 0.2 eV on average.", "The remaining notes are on the crystal's structure and ground state.", "In r²SCAN+rVV10, a gap as narrow as this crystal's is often half the real one, or less."]}, "run_times": {"this_property": ["HSE06 single point (10 atoms, 4×4×4 k-mesh): 15 s on 16 vCPUs (AMD EPYC).", "HSE06 single point with band energies, 3 runs (10 atoms, 4×4×4 k-mesh, bands at 2 k-points): 24 to 26 s each on 16 vCPUs (AMD EPYC), summing to 75 s.", "r²SCAN+rVV10 single point with independent-particle optics, 2 runs (10 atoms, 5×5×5 k-mesh): 15 s (1 k-point for the optics, 44 empty bands) and 1.9 min (78 empty bands) on 4 vCPUs (AMD EPYC).", "Together these used 33 vCPU-minutes."]}}